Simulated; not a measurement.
{"material": "amorphous Si₀.₆Hf₀.₄O₁.₄₅N₀.₃₆ on monolayer WS₂", "family": "amorphous insulators on monolayer channels", "design": {"channel": "WS2", "host": "Si", "guest": "Hf", "share": 0.4, "nitrogen": 0.2}, "what": "one periodic stack of amorphous Si₀.₆Hf₀.₄O₁.₄₅N₀.₃₆ and monolayer WS₂, with two interfaces", "formula": "Hf17W12H8N16O66S24Si26", "method": "A stack is periodic, with one perfect trigonal prismatic sheet of 12 formula units between the two faces of a film of the insulator. The film was melted and quenched alone by the learned potential PET-MAD, with every mass set to 25 u, and four hydrogens on each face, which extra anions balance (two H₂O in an oxide). Restraints kept it within 21 Å, the anions apart, and each hydrogen on an anion near its face. That potential, with D3's dispersion, laid the sheet on the film and set the stack's height. Then r²SCAN+rVV10 relaxed its atoms for up to about eight steps at Γ, and r²SCAN at one other k-point lined up the sheet and the film's middle by the potentials at their atoms. The insulator's edges are medians over 6 cells of the glass alone, which PET-MAD quenched and r²SCAN relaxed. They are from PBE0 with 1/ε∞ of exact exchange, in one snapshot of PET-MAD's zero-point and 300 K vibrations. The sheet is cut from the 2H crystal, as r²SCAN+rVV10 relaxes that. Its edges are the free sheet's in HSE06, each moved as spin–orbit coupling moves r²SCAN's. The code is our DFT code, but for the crystal, the spin–orbit shifts and the glass's ε∞, which are VASP's.", "check_against_measurements": {"summary": "This method failed its check, against 20 barriers for holes by photoemission on MoS₂ and WS₂ of one or more layers. A change of insulator was 1.31 eV off (root mean square), where 0.5 was allowed and predicting no change gives 1.28. The values were 1.0 eV off, and the worst, one each of TiO₂ and ZnO, 2.5 eV. Three changes of channel on silica were 0.95 eV off, against 0.57. Six conduction edges by internal photoemission were from 0.4 eV too low to 1.4 eV too high. These figures are from before hydrogen was tethered to the anions in the melt. The channel's gap, which the barrier for electrons subtracts, is unchecked, as are the density, the permittivity and the bonds.", "properties": {}}, "caveats": ["The barriers rest on the dipoles of the film's faces, which the potential and the assumed amount of hydrogen set, and the standard errors leave that out. The potential feels no long-range field, and nothing keeps a film unpolarised. So a stack's barriers are for the film's middle, between faces whose own can differ by 2 eV. An insulator that is grown on a sheet may meet it quite differently, and its screening of the sheet's gap isn't included.", "A stack has a gap if r²SCAN gives it over 0.3 eV at its one k-point. The others are averaged in, and the mean is unsound if they are the majority.", "By our own rule, a cell is partly crystallised if its cations' strongest Bragg peak is over half a perfect crystal's. Glassy ones have 0.15 to 0.4 of it, and some lie between.", "The hybrid's gaps of these glasses can miss those of real films by about 2 eV either way. Silica's is 9.9 eV against a measured 8.9 (Afanas'ev and Stesmans, 2000).", "The quick quench leaves defects in some films, such as molecules of water, or silicon with under four anions."], "against_photoemission": "This very pair wasn't compared. In the check's SiO₂ on monolayer WS₂, the barrier for holes is 0.97 eV above one group's measured value. In the check's SiO₂ on multilayer WS₂, the insulator's conduction edge over the channel's valence edge is 0.59 eV above one group's measured value, and the barrier for holes is 0.85 eV above one group's measured value. Nitrogen moves the valence edge, and this design may miss by another amount.", "this_stack": {"electron_barrier_ev": 2.914, "hole_barrier_ev": 1.296, "r2scan_gap_at_one_k_point_ev": 1.941}, "mean_of_all_stacks": {"electron_barrier_ev": 1.906, "hole_barrier_ev": 2.307, "percent_with_a_gap": 93.75}, "partly_crystallised": false, "strongest_bragg_peak_of_the_cations": 0.263, "closest_pair_across_without_hydrogen": {"atoms": "S–O", "angstrom": 3.21}, "hydrogens_on_no_anion": 0, "oxygens_with_two_or_more_hydrogens": 0, "silicons_with_under_four_anions": 0, "quench_ps": 14.7, "structure_from_learned_potential": {"lattice_angstrom": [[10.97, 0.0, 0.0], [-5.485, 9.5, 0.0], [0.0, 0.0, 27.654]], "sites_fractional": [["W", 0.1551, 0.6649, 0.0607], ["S", 0.822, 0.3318, 0.0035], ["S", 0.8222, 0.3322, 0.1166], ["W", 0.3229, 0.9983, 0.0602], ["S", 0.989, 0.6648, 0.0037], ["S", 0.988, 0.6655, 0.1167], ["W", 0.1552, 0.1659, 0.06], ["S", 0.8213, 0.8311, 0.004], ["S", 0.8228, 0.8322, 0.1167], ["W", 0.3212, 0.4976, 0.0613], ["S", 0.9884, 0.1648, 0.0036], ["S", 0.989, 0.165, 0.1168], ["W", 0.4882, 0.8318, 0.0612], ["S", 0.1561, 0.4985, 0.0043], ["S", 0.1542, 0.498, 0.1173], ["W", 0.4888, 0.3318, 0.0606], ["S", 0.1557, 0.9983, 0.0037], ["S", 0.1563, 0.9993, 0.1156], ["W", 0.6552, 0.6647, 0.0609], ["S", 0.3228, 0.3328, 0.0041], ["S", 0.3218, 0.3309, 0.1172], ["W", 0.8224, 0.9987, 0.0604], ["S", 0.487, 0.6645, 0.0056], ["S", 0.4892, 0.6655, 0.1176], ["W", 0.6556, 0.1652, 0.0603], ["S", 0.3225, 0.8312, 0.0043], ["S", 0.3213, 0.8323, 0.1172], ["W", 0.822, 0.4983, 0.0601], ["S", 0.4889, 0.1653, 0.0039], ["S", 0.4887, 0.1647, 0.1169], ["W", 0.9885, 0.8312, 0.0599], ["S", 0.655, 0.4989, 0.0041], ["S", 0.6563, 0.4988, 0.1169], ["W", 0.9887, 0.3313, 0.0603], ["S", 0.6544, 0.9971, 0.0042], ["S", 0.6559, 0.9991, 0.117], ["Hf", 0.426, 0.6181, 0.6107], ["O", 0.9745, 0.1886, 0.6289], ["O", 0.1416, 0.9738, 0.5374], ["O", 0.5296, 0.7999, 0.7772], ["O", 0.8028, 0.6332, 0.895], ["Hf", 0.6277, 0.5325, 0.2956], ["O", 0.2401, 0.7063, 0.7292], ["O", 0.5397, 0.4771, 0.3616], ["O", 0.0634, 0.0072, 0.6199], ["N", 0.8268, 0.5746, 0.7884], ["Si", 0.9729, 0.3498, 0.4843], ["Hf", 0.072, 0.5848, 0.5827], ["O", 0.7601, 0.2676, 0.7777], ["Hf", 0.6595, 0.1563, 0.6558], ["O", 0.9595, 0.6526, 0.6969], ["Si", 0.0051, 0.3274, 0.661], ["O", 0.7801, 0.7789, 0.3815], ["O", 0.5009, 0.3918, 0.4432], ["Si", 0.115, 0.8608, 0.2536], ["Si", 0.6563, 0.7813, 0.3501], ["Si", 0.2399, 0.1415, 0.5126], ["O", 0.6038, 0.3406, 0.8474], ["Si", 0.7518, 0.3558, 0.5509], ["N", 0.6282, 0.2202, 0.5866], ["O", 0.7108, 0.9447, 0.4384], ["Hf", 0.4578, 0.8681, 0.4163], ["O", 0.922, 0.8025, 0.464], ["O", 0.2181, 0.409, 0.3911], ["Si", 0.147, 0.5071, 0.3992], ["O", 0.5135, 0.7188, 0.3825], ["O", 0.1528, 0.2218, 0.5244], ["Si", 0.7258, 0.2503, 0.3395], ["O", 0.61, 0.7258, 0.907], ["N", 0.8672, 0.8906, 0.8638], ["O", 0.6647, 0.3289, 0.374], ["O", 0.7712, 0.5554, 0.4191], ["N", 0.5389, 0.2065, 0.6972], ["O", 0.0456, 0.0587, 0.3738], ["Hf", 0.1644, 0.8102, 0.6961], ["Si", 0.734, 0.7276, 0.8749], ["N", 0.1036, 0.4475, 0.5281], ["O", 0.2792, 0.4525, 0.7714], ["Si", 0.0832, 0.0179, 0.7339], ["N", 0.384, 0.9457, 0.6576], ["O", 0.0198, 0.4593, 0.4381], ["Si", 0.864, 0.253, 0.8187], ["Hf", 0.3732, 0.643, 0.7407], ["Si", 0.2221, 0.3894, 0.5347], ["O", 0.5454, 0.4362, 0.761], ["O", 0.8222, 0.3058, 0.5086], ["Hf", 0.8909, 0.0879, 0.4019], ["Si", 0.138, 0.9841, 0.3576], ["Si", 0.0561, 0.8843, 0.5857], ["O", 0.6681, 0.0102, 0.7094], ["O", 0.7549, 0.8923, 0.5298], ["N", 0.1361, 0.799, 0.6134], ["O", 0.0787, 0.6967, 0.2562], ["O", 0.824, 0.3568, 0.297], ["Hf", 0.1298, 0.8678, 0.4657], ["O", 0.8247, 0.2045, 0.3685], ["Si", 0.4373, 0.0425, 0.3539], ["Si", 0.1358, 0.3057, 0.762], ["O", 0.1095, 0.697, 0.5175], ["N", 0.3516, 0.4969, 0.4943], ["Hf", 0.8056, 0.4886, 0.8545], ["O", 0.5766, 0.1239, 0.3167], ["Si", 0.3205, 0.8688, 0.6017], ["Si", 0.7846, 0.7048, 0.4338], ["O", 0.2309, 0.0413, 0.7016], ["O", 0.3812, 0.8745, 0.3494], ["O", 0.2883, 0.6375, 0.426], ["N", 0.4079, 0.2477, 0.532], ["Si", 0.9439, 0.032, 0.6442], ["O", 0.5421, 0.4101, 0.2412], ["N", 0.635, 0.6679, 0.4654], ["O", 0.8735, 0.4644, 0.5869], ["Hf", 0.2825, 0.677, 0.5019], ["O", 0.6361, 0.6391, 0.8273], ["O", 0.0125, 0.8783, 0.2153], ["Si", 0.7507, 0.7955, 0.5759], ["Hf", 0.6114, 0.0047, 0.7798], ["O", 0.8472, 0.2981, 0.6726], ["O", 0.153, 0.1649, 0.7656], ["O", 0.5131, 0.0673, 0.4071], ["N", 0.3277, 0.7233, 0.5811], ["O", 0.9626, 0.2112, 0.4585], ["Hf", 0.9677, 0.5583, 0.3055], ["Hf", 0.5367, 0.4804, 0.5185], ["O", 0.3711, 0.1723, 0.622], ["O", 0.3141, 0.0843, 0.3496], ["N", 0.4942, 0.6773, 0.6815], ["O", 0.3861, 0.9938, 0.5614], ["O", 0.3069, 0.8503, 0.4618], ["N", 0.5962, 0.6411, 0.5741], ["O", 0.7277, 0.9515, 0.3404], ["Si", 0.6553, 0.8278, 0.4828], ["Si", 0.6201, 0.427, 0.4021], ["Si", 0.672, 0.5824, 0.779], ["Si", 0.9121, 0.7039, 0.7441], ["N", 0.7745, 0.8989, 0.6271], ["Hf", 0.4115, 0.5216, 0.4219], ["Hf", 0.7002, 0.8444, 0.6954], ["O", 0.0162, 0.2868, 0.8007], ["O", 0.1151, 0.8597, 0.3942], ["O", 0.6201, 0.7058, 0.2979], ["O", 0.4979, 0.806, 0.4882], ["Si", 0.3791, 0.0973, 0.6706], ["O", 0.1041, 0.48, 0.6377], ["O", 0.0821, 0.9102, 0.3046], ["O", 0.0839, 0.3197, 0.7092], ["N", 0.0557, 0.8603, 0.7554], ["O", 0.8211, 0.6058, 0.3111], ["O", 0.0995, 0.5555, 0.3519], ["O", 0.2788, 0.9585, 0.2361], ["O", 0.6938, 0.4465, 0.5243], ["O", 0.4804, 0.0735, 0.7894], ["O", 0.2226, 0.0781, 0.4592], ["O", 0.3001, 0.4261, 0.5878], ["O", 0.8877, 0.3655, 0.8613], ["Si", 0.4544, 0.1647, 0.5728], ["O", 0.7654, 0.0846, 0.8293], ["O", 0.7544, 0.7073, 0.7364], ["Hf", 0.5811, 0.2707, 0.7661], ["O", 0.8914, 0.7768, 0.574], ["N", 0.9376, 0.9959, 0.7044], ["H", 0.3441, 0.933, 0.2493], ["H", 0.6803, 0.9891, 0.3214], ["H", 0.0449, 0.894, 0.1823], ["H", 0.5058, 0.3306, 0.2202], ["H", 0.5303, 0.357, 0.8589], ["H", 0.8507, 0.971, 0.8555], ["H", 0.9683, 0.9154, 0.8607], ["H", 0.6358, 0.7763, 0.9372]]}, "structure_after_r2scan": {"lattice_angstrom": [[10.97, 0.0, 0.0], [-5.485, 9.5, 0.0], [0.0, 0.0, 27.654]], "sites_fractional": [["W", 0.1507, 0.7183, 0.0634], ["S", 0.8169, 0.3853, 0.0066], ["S", 0.817, 0.3852, 0.1202], ["W", 0.3169, 0.0514, 0.0637], ["S", 0.984, 0.7184, 0.0067], ["S", 0.9842, 0.7175, 0.12], ["W", 0.1502, 0.2183, 0.0636], ["S", 0.8175, 0.8856, 0.0073], ["S", 0.8166, 0.8852, 0.1201], ["W", 0.3168, 0.5514, 0.0638], ["S", 0.9839, 0.2185, 0.0067], ["S", 0.9837, 0.2188, 0.1204], ["W", 0.4839, 0.8851, 0.0636], ["S", 0.1506, 0.5516, 0.0067], ["S", 0.1501, 0.5516, 0.1204], ["W", 0.4837, 0.3851, 0.0639], ["S", 0.1506, 0.0517, 0.0069], ["S", 0.1504, 0.0518, 0.1203], ["W", 0.6499, 0.7178, 0.0637], ["S", 0.3172, 0.385, 0.007], ["S", 0.3169, 0.3849, 0.1206], ["W", 0.8171, 0.0524, 0.0636], ["S", 0.4829, 0.718, 0.0071], ["S", 0.4836, 0.7183, 0.1205], ["W", 0.6504, 0.2185, 0.0635], ["S", 0.3174, 0.8853, 0.0068], ["S", 0.3174, 0.8845, 0.1202], ["W", 0.8169, 0.5518, 0.0635], ["S", 0.4834, 0.2185, 0.007], ["S", 0.4838, 0.2181, 0.1205], ["W", 0.9841, 0.8847, 0.0636], ["S", 0.6498, 0.5512, 0.0069], ["S", 0.6507, 0.552, 0.1205], ["W", 0.9837, 0.3852, 0.0634], ["S", 0.6504, 0.0519, 0.0067], ["S", 0.6504, 0.052, 0.1203], ["Hf", 0.4231, 0.6007, 0.6115], ["O", 0.978, 0.1739, 0.6288], ["O", 0.1418, 0.9569, 0.5374], ["O", 0.5363, 0.7862, 0.7765], ["O", 0.8193, 0.623, 0.8935], ["Hf", 0.6328, 0.5158, 0.2975], ["O", 0.2445, 0.6939, 0.7295], ["O", 0.5405, 0.4645, 0.3629], ["O", 0.0647, 0.9921, 0.6198], ["N", 0.8261, 0.5542, 0.7868], ["Si", 0.9744, 0.3401, 0.4833], ["Hf", 0.073, 0.5687, 0.5821], ["O", 0.7672, 0.2487, 0.7764], ["Hf", 0.6639, 0.1396, 0.6543], ["O", 0.9613, 0.6378, 0.696], ["Si", 0.0089, 0.3128, 0.6607], ["O", 0.7842, 0.761, 0.3826], ["O", 0.4998, 0.3764, 0.4441], ["Si", 0.0833, 0.843, 0.2517], ["Si", 0.6636, 0.7663, 0.3505], ["Si", 0.2393, 0.1244, 0.5123], ["O", 0.6111, 0.326, 0.8466], ["Si", 0.752, 0.3426, 0.5505], ["N", 0.6297, 0.205, 0.5857], ["O", 0.7174, 0.9317, 0.4384], ["Hf", 0.4584, 0.8541, 0.415], ["O", 0.9228, 0.783, 0.4656], ["O", 0.2197, 0.3961, 0.3888], ["Si", 0.1499, 0.4952, 0.3973], ["O", 0.5189, 0.7071, 0.3816], ["O", 0.1515, 0.2046, 0.5233], ["Si", 0.7234, 0.2351, 0.3379], ["O", 0.645, 0.7343, 0.9088], ["N", 0.8842, 0.8742, 0.8539], ["O", 0.6626, 0.3162, 0.3715], ["O", 0.7697, 0.5354, 0.4212], ["N", 0.5453, 0.1927, 0.6956], ["O", 0.0475, 0.0471, 0.3742], ["Hf", 0.1669, 0.7949, 0.6955], ["Si", 0.752, 0.7181, 0.8726], ["N", 0.1026, 0.4308, 0.5281], ["O", 0.2841, 0.4375, 0.7711], ["Si", 0.0866, 0.0013, 0.7334], ["N", 0.3897, 0.9301, 0.6566], ["O", 0.0256, 0.4511, 0.4373], ["Si", 0.8701, 0.236, 0.8183], ["Hf", 0.3765, 0.6292, 0.7413], ["Si", 0.2216, 0.3726, 0.5329], ["O", 0.5461, 0.4194, 0.761], ["O", 0.8223, 0.2982, 0.5062], ["Hf", 0.8925, 0.0766, 0.4014], ["Si", 0.1361, 0.9689, 0.3577], ["Si", 0.0564, 0.8683, 0.5858], ["O", 0.6728, 0.9976, 0.7098], ["O", 0.7546, 0.8784, 0.5301], ["N", 0.1386, 0.7847, 0.6129], ["O", 0.0638, 0.6849, 0.2525], ["O", 0.8221, 0.3405, 0.2949], ["Hf", 0.1302, 0.8506, 0.4656], ["O", 0.8215, 0.1897, 0.3675], ["Si", 0.4353, 0.0264, 0.3525], ["Si", 0.1414, 0.2903, 0.7613], ["O", 0.1106, 0.6805, 0.5174], ["N", 0.3495, 0.4814, 0.4924], ["Hf", 0.8122, 0.4732, 0.8535], ["O", 0.5733, 0.1105, 0.3151], ["Si", 0.3229, 0.8535, 0.6008], ["Si", 0.7854, 0.6863, 0.4351], ["O", 0.2362, 0.023, 0.7018], ["O", 0.3807, 0.8588, 0.3485], ["O", 0.2921, 0.625, 0.4236], ["N", 0.4071, 0.2304, 0.5314], ["Si", 0.9449, 0.0164, 0.6444], ["O", 0.5566, 0.4042, 0.2399], ["N", 0.6352, 0.6529, 0.4657], ["O", 0.8757, 0.4475, 0.5867], ["Hf", 0.2846, 0.6617, 0.5006], ["O", 0.6401, 0.6187, 0.8293], ["O", 0.9562, 0.8448, 0.2215], ["Si", 0.7503, 0.7825, 0.5765], ["Hf", 0.617, 0.9921, 0.78], ["O", 0.8502, 0.283, 0.672], ["O", 0.1586, 0.1498, 0.7644], ["O", 0.5113, 0.0533, 0.4058], ["N", 0.3295, 0.7077, 0.5801], ["O", 0.9641, 0.2016, 0.4575], ["Hf", 0.9683, 0.5415, 0.3027], ["Hf", 0.5331, 0.4659, 0.5195], ["O", 0.3725, 0.1541, 0.6215], ["O", 0.3114, 0.0677, 0.348], ["N", 0.4962, 0.6629, 0.682], ["O", 0.3875, 0.9775, 0.5603], ["O", 0.3069, 0.8332, 0.4609], ["N", 0.5941, 0.6284, 0.5749], ["O", 0.737, 0.9368, 0.3405], ["Si", 0.657, 0.8141, 0.4825], ["Si", 0.6188, 0.4099, 0.4032], ["Si", 0.6728, 0.5651, 0.7793], ["Si", 0.9128, 0.6868, 0.7434], ["N", 0.7742, 0.886, 0.6275], ["Hf", 0.4132, 0.5077, 0.4198], ["Hf", 0.7004, 0.8286, 0.696], ["O", 0.022, 0.2695, 0.8004], ["O", 0.1142, 0.8444, 0.3941], ["O", 0.6292, 0.6904, 0.2981], ["O", 0.4993, 0.7919, 0.4868], ["Si", 0.3844, 0.0813, 0.67], ["O", 0.1092, 0.4654, 0.6371], ["O", 0.0749, 0.8945, 0.3053], ["O", 0.0877, 0.3053, 0.7089], ["N", 0.057, 0.843, 0.7552], ["O", 0.8246, 0.5877, 0.3158], ["O", 0.0999, 0.5406, 0.3496], ["O", 0.2307, 0.9513, 0.2241], ["O", 0.6911, 0.4348, 0.5267], ["O", 0.4882, 0.064, 0.7883], ["O", 0.2216, 0.0603, 0.459], ["O", 0.305, 0.4108, 0.5852], ["O", 0.8932, 0.3497, 0.8603], ["Si", 0.4554, 0.1483, 0.5717], ["O", 0.771, 0.0684, 0.8298], ["O", 0.7546, 0.6912, 0.737], ["Hf", 0.5921, 0.26, 0.764], ["O", 0.8904, 0.7622, 0.5747], ["N", 0.9401, 0.9787, 0.7043], ["H", 0.3077, 0.9347, 0.2297], ["H", 0.6954, 0.9723, 0.3178], ["H", 0.9829, 0.8955, 0.1915], ["H", 0.5101, 0.316, 0.2232], ["H", 0.5348, 0.3396, 0.857], ["H", 0.8688, 0.9559, 0.8466], ["H", 0.9788, 0.89, 0.8431], ["H", 0.6894, 0.8028, 0.9342]]}, "definitions": "The barrier for holes is the channel's valence edge less the insulator's, and that for electrons is the insulator's conduction edge less the channel's. By our own rule, the glass's valence edge passes over one filled level for every 20 anions, which in oxides usually puts it 0.2 to 0.7 eV under the highest, and with nitrogen can put it further. Its conduction edge passes over up to as many empty levels that are spread over fewer than ten atoms.", "run_times": ["r²SCAN and HSE06 on the channel in our DFT code, 2 runs (3 to 12 atoms): 22 to 28 s each on 16 vCPUs (AMD EPYC, Intel Xeon).", "melt, quench and vibrations of the glass with PET-MAD, 6 runs (113 atoms): 1,573 to 2,464 s each on 4 vCPUs (AMD EPYC, Intel Xeon).", "r²SCAN relaxation of the glass in our DFT code, 6 runs (113 atoms): 252 to 396 s each on 16 vCPUs (AMD EPYC).", "levels of the glass in our DFT code, once with HSE06 and twice with dielectric-dependent PBE0, 6 runs (113 atoms): 564 to 727 s each on 16 vCPUs (AMD EPYC, Intel Xeon).", "melt and quench of the film with PET-MAD, 16 runs (133 atoms): 2,089 to 2,672 s each on 4 vCPUs (AMD EPYC).", "relaxation of the sheet on the film with PET-MAD and D3, 16 runs (169 atoms): 329 to 897 s each on 4 vCPUs (AMD EPYC).", "r²SCAN+rVV10 relaxation of the stack in our DFT code, 16 runs (169 atoms): 70 to 171 s each on 16 vCPUs (AMD EPYC, Intel Xeon)."]}